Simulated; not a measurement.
{"formula": "SrZrO3", "space_group": "Pnma", "property": "relaxed structure and ground state", "method": {"name": "BEEF-vdW", "program": "VASP 6.6.1", "in_general": "The crystal is relaxed with density functional theory in VASP, a plane-wave PAW code, using BEEF-vdW, a nonlocal van der Waals functional that was trained on molecules, solids and surfaces, with spin. DFT starts from a learned potential's guess (PET-MAD or PET-OMat) where that lies near the starting structure, and from the starting structure too where the guess goes far. A few collinear magnetic orders are tried wherever a moment survives, and the relaxation keeps the starting symmetry unless such an order lowers it. All this is at 0 K, for perfectly ordered crystals, without zero-point energy, spin–orbit coupling or a Hubbard U. VASP gives the energies, forces and stresses, and our own optimiser moves the atoms and the cell, with the stress corrected for the finite cutoff."}, "values": {"volume_Å3_per_atom": 14.27, "density_g_per_cm3": 5.28, "formation_energy_eV_per_atom": -3.349, "band_gap_eV": 3.76, "least_direct_gap_eV": 3.79, "magnetic_order": "none"}, "structure": {"cell": {"a": 5.893, "b": 8.285, "c": 5.846}, "sites": [["Sr", "4c", 0.0293, 0.25, 0.4935], ["Zr", "4a", 0, 0, 0], ["O", "4c", 0.4817, 0.25, 0.5737], ["O", "8d", 0.2155, 0.5388, 0.7153]], "relaxed_in": "BEEF-vdW", "starting_structure": "a measured one from the Crystallography Open Database", "before_relaxation": {"space_group": "Pnma", "cell": {"a": 5.811, "b": 8.196, "c": 5.791}, "sites": [["Sr", "4c", 0.0242, 0.25, 0.496], ["Zr", "4a", 0, 0, 0], ["O", "4c", 0.488, 0.25, 0.589], ["O", "8d", 0.208, 0.525, 0.7197]]}}, "measured": ["Measured at an unlisted temperature: a = 5.811 Å, b = 8.196 Å and c = 5.791 Å (Cavalcante et al., Solid State Sciences 9, 1020, 2007; COD 1528398). The relaxed volume is 3.5% larger. In the measured cell, the relaxed fractional coordinates put every atom within 0.13 Å of its measured place."], "notes_on_the_results": {"notes": ["Relaxed SrZrO₃: space group Pnma, 20 atoms in the primitive cell, 14.27 Å³ per atom, 5.28 g/cm³", "Neighbours: Sr has 10 O at 2.55 to 3.33 Å [2 more O at 3.47 Å]. Zr has 6 O at 2.12 Å [ZrO₆ octahedron]. O1 has 2 Zr at 2.12 Å (156° apart) and 4 Sr (2 at 2.55 to 2.71 and 2 at 3.26 to 3.33 Å). O2 has 2 Zr at 2.12 Å (157° apart) and 3 Sr (1 at 2.58, 1 at 2.82 and 1 at 2.93 Å). The shortest Sr–Zr distance is 3.46 Å.", "Formation energy: −3.349 eV per atom, from fcc Sr (space group Fm-3m), hcp Zr (space group P6_3/mmc) and O₂ molecules.", "Magnetism: no moments survive from a start with parallel spins.", "Band gap (BEEF-vdW): 3.76 eV, indirect, from the zone-boundary point k = (0.5, 0, 0.5) to Γ. The least direct gap is 3.79 eV, at Γ. Here k is in the reciprocal axes of the conventional cell."]}, "run_times": {"this_calculation": ["VASP, BEEF-vdW single point, 2 runs (20 atoms): 2.4 min (72 k-points) and 2.8 min (3×3×3 k-mesh, spin-polarised, light settings) on 32 vCPUs (AMD EPYC).", "The learned potential PET-OMat, finite-difference Hessian to precondition DFT's relaxation (20 atoms): 11 s on 4 vCPUs (AMD EPYC).", "VASP, BEEF-vdW relaxation (20 atoms, 3×3×3 k-mesh, 3 steps): 90 s on 32 vCPUs (Intel Xeon).", "VASP, BEEF-vdW single point with band energies (20 atoms, 36 k-points, bands at 129 k-points): 5.5 min on 32 vCPUs (AMD EPYC).", "Together these used 6.5 vCPU-hours."]}}